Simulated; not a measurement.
{"formula": "Pd6AgAu5", "space_group": "P2/m", "property": "orbital make-up of the electronic states", "method": {"name": "r²SCAN, with Löwdin's projections of the states", "program": "our DFT code", "known_error": "In our tests on 61 crystals, our DFT code and VASP agreed within 0.05 eV on a centre and 1 point on a share nine times in ten, but another choice of orbitals often changes a share by 10 to 60% of itself, and typically moves a centre by 0.1 eV, or by 0.3 for an early metal's d and 0.7 for a metal's p."}, "notes": ["Our DFT code projects the states on free atoms' orbitals, made orthogonal by Löwdin's method, and our own script averages over energy, so counts and shares are approximate.", "A shell's centre is the mean energy of the middle 80% of its filled states, over all its element's atoms, and its marks are the means around their 10% and 90% points. Its count includes its share of the bonds, so a formally empty shell has one too.", "Energies are from the Fermi level, and states are counted down to −12 eV. A shell may have gaps between its marks, so its centre is a mean and needn't be a level. Weight in a distant band can pull a mark far out, and the centre too.", "Densities of states are of both spins, and are converged to about 5%, except beside narrow peaks and in dips. Those at the Fermi level are averaged over about 0.1 eV, so beside a steep edge they take in its tail.", "The rest of the states lies in shells that aren't named, such as most elements' outer s, or in no orbital, as between the atoms. Most metals' empty p shells aren't projected on, so their neighbours' counts and shares take in part of that weight.", "These states are calculated without spin–orbit coupling, which would split Au 5d."], "values": {"filled_shells": {"Pd 4d": {"electrons_per_atom": 9.4, "centre_eV": -2.01, "lower_mark_eV": -4.7, "upper_mark_eV": -0.5}, "Ag 4d": {"electrons_per_atom": 9.8, "centre_eV": -4.18, "lower_mark_eV": -5.5, "upper_mark_eV": -2.0}, "Au 5d": {"electrons_per_atom": 9.7, "centre_eV": -3.99, "lower_mark_eV": -5.6, "upper_mark_eV": -1.4}}, "states_at_the_fermi_level_per_eV_per_atom": 0.48, "mean_states_per_eV_per_atom_in_ranges_from_the_fermi_level": {"−1.5 to 0 eV": 1.75, "−0.3 to 0 eV": 0.83, "0 to 0.3 eV": 0.4, "0 to 1.5 eV": 0.29}, "shares_at_the_fermi_level_percent": {"Pd 4d": 65, "Au 5d": 12, "Ag 4d": 1, "the rest": 22}, "states_at_the_fermi_level_per_eV_per_atom_of_its_element": {"Pd 4d": 0.62, "Ag 4d": 0.058, "Au 5d": 0.14}}, "structure": {"cell": {"a": 4.905, "b": 5.681, "c": 6.943, "beta": 90.28}, "sites": [["Pd", "2i", 0, 0.2501, 0], ["Pd", "4o", 0.3328, 0.2499, 0.6662], ["Ag", "1d", 0.5, 0, 0], ["Au", "1e", 0.5, 0.5, 0], ["Au", "2m", 0.1667, 0, 0.3319], ["Au", "2n", 0.1671, 0.5, 0.3319]], "relaxed_in": "r²SCAN", "starting_structure": "a calculated one from the Alexandria database"}, "ground_state": {"method": "r²SCAN", "program": "our DFT code", "energy_above_hull_meV_per_atom": 12, "magnetic_order": "none"}, "notes_on_the_results": {"notes": ["Within 1.5 eV of the Fermi level the density of states, per eV and atom and averaged over about 0.1 eV, is highest (2.19) at −1.05 eV. Within 1.5 eV of the Fermi level it is lowest (0.22) at the upper end of that range."]}, "run_times": {"this_property": ["Our DFT code, r²SCAN single point with density of states (12 atoms, 210 k-points, 1,680-point k-mesh for the density of states): 68 s on 16 vCPUs (AMD EPYC)."]}}